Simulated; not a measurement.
{"formula": "Hf2FePdCu2Al2", "space_group": "P-4m2", "property": "orbital make-up of the electronic states", "method": {"name": "r²SCAN, with Löwdin's projections of the states", "program": "our DFT code", "known_error": "In our tests on 61 crystals, our DFT code and VASP agreed within 0.05 eV on a centre and 1 point on a share nine times in ten, but another choice of orbitals often changes a share by 10 to 60% of itself, and typically moves a centre by 0.1 eV, or by 0.3 for an early metal's d and 0.7 for a metal's p."}, "notes": ["Our DFT code projects the states on free atoms' orbitals, made orthogonal by Löwdin's method, and our own script averages over energy, so counts and shares are approximate.", "A shell's centre is the mean energy of the middle 80% of its filled states, over all its element's atoms, and its marks are the means around their 10% and 90% points. Its count includes its share of the bonds, so a formally empty shell has one too.", "Energies are from the Fermi level, and states are counted down to −12 eV, or −17 for Hf 5d and Al 3p. A shell may have gaps between its marks, so its centre is a mean and needn't be a level. Weight in a distant band can pull a mark far out, and the centre too.", "Densities of states are of both spins, and are converged to about 5%, except beside narrow peaks and in dips. Those at the Fermi level are averaged over about 0.1 eV, so beside a steep edge they take in its tail.", "The rest of the states lies in shells that aren't named, such as most elements' outer s, or in no orbital, as between the atoms. Most metals' empty p shells aren't projected on, so their neighbours' counts and shares take in part of that weight.", "These states are calculated without spin–orbit coupling, which would split Hf 5d.", "The remaining notes are on the crystal's structure and ground state.", "r²SCAN puts the magnetic metals Cr, Fe and Co too low in energy beside many of their compounds, so one that has been made can seem unstable, most of all where that element is among its competing phases.", "r²SCAN can give a metal moments that are too large, or that the real one lacks, and can choose the wrong order."], "structure": {"cell": {"a": 4.384, "c": 6.248}, "sites": [["Hf", "2g", 0, 0.5, 0.244], ["Fe", "1a", 0, 0, 0], ["Pd", "1c", 0.5, 0.5, 0.5], ["Cu", "1b", 0.5, 0.5, 0], ["Cu", "1d", 0, 0, 0.5], ["Al", "2g", 0, 0.5, 0.7609]], "relaxed_in": "r²SCAN", "starting_structure": "a calculated one from the Open Quantum Materials Database"}, "values": {"filled_shells": {"Hf 5d": {"electrons_per_atom": 3.2, "centre_eV": -2.64, "lower_mark_eV": -5.7, "upper_mark_eV": -0.4}, "Fe 3d": {"electrons_per_atom": 6.9, "centre_eV": -1.74, "lower_mark_eV": -3.4, "upper_mark_eV": -0.6}, "Pd 4d": {"electrons_per_atom": 9.2, "centre_eV": -4.0, "lower_mark_eV": -5.3, "upper_mark_eV": -2.3}, "Cu 3d": {"electrons_per_atom": 9.7, "centre_eV": -3.63, "lower_mark_eV": -4.5, "upper_mark_eV": -2.5}, "Al 3p": {"electrons_per_atom": 2.6, "centre_eV": -3.18, "lower_mark_eV": -6.1, "upper_mark_eV": -0.7}}, "states_at_the_fermi_level_per_eV_per_atom": 0.49, "mean_states_per_eV_per_atom_in_ranges_from_the_fermi_level": {"−1.5 to 0 eV": 0.71, "−0.3 to 0 eV": 0.53, "0 to 0.3 eV": 0.36, "0 to 1.5 eV": 0.33}, "shares_at_the_fermi_level_percent": {"Hf 5d": 46, "Al 3p": 16, "Fe 3d": 15, "Cu 3d": 10, "Pd 4d": 5, "the rest": 9}, "states_at_the_fermi_level_per_eV_per_atom_of_its_element": {"Hf 5d": 0.9, "Fe 3d": 0.59, "Pd 4d": 0.18, "Cu 3d": 0.19, "Al 3p": 0.31}}, "ground_state": {"method": "r²SCAN", "program": "our DFT code", "energy_above_hull_meV_per_atom": 58, "magnetic_order": "antiferromagnetic"}, "notes_on_the_results": {"notes": ["Within 1.5 eV of the Fermi level the density of states, per eV and atom and averaged over about 0.1 eV, is highest (0.96) at −0.80 eV. Within 1.5 eV of the Fermi level it is lowest (0.21) at +0.45 eV."]}, "run_times": {"this_property": ["Our DFT code, r²SCAN single point with density of states (16 atoms, 6×6×6 k-mesh, 11×11×11 k-mesh for the density of states, spin-polarised): 90 s on 16 vCPUs (Intel Xeon)."]}}